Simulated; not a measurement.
{"formula": "C20H14F4O4", "space_group": "P-1", "property": "Bader charges", "method": {"name": "r²SCAN+rVV10, with Bader's analysis of the density", "program": "our DFT code", "known_error": "In our tests on over 100 crystals, our DFT code's and VASP's mean charges of an element differed by 0.01 e in the median, and by about 0.3 e at most, in perchlorates, where our DFT code's match a calculation with all the electrons."}, "notes": ["Sites are numbered by element in the order of the structure's list, and are given only where an element's atoms differ by 0.05 e or more.", "A Bader charge is not an oxidation state: in a salt it's usually smaller, and in an alloy it also counts how the atoms share the space.", "Our own script averages the atoms' charges, and gives any maximum of the density on a bond between two like atoms of a non-metal or metalloid to those atoms.", "The remaining notes are on the crystal's structure and ground state.", "In a crystal of molecules, the gap in r²SCAN+rVV10 was typically 35 to 45% narrower than by G₀W₀ in our tests."], "values": {"mean_charges_e": {"C": 0.3, "H": 0.1, "O": -1.18, "F": -0.69}, "charges_of_unlike_sites_e": {"C1": -0.01, "C2": 0.02, "C3": 0.48, "C4": 0.05, "C5": 0.0, "C6": -0.03, "C7": 0.46, "C8": 0.04, "C9": 0.45, "C10": 1.59, "H1": 0.11, "H2": 0.06, "H3": 0.12, "H4": 0.11, "H5": 0.11, "H6": 0.12, "H7": 0.09, "O1": -1.23, "O2": -1.13}, "mean_basin_volumes_Å3": {"C": 9.3, "H": 5.7, "O": 15.2, "F": 16.4}}, "structure": {"cell": {"a": 3.679, "b": 9.643, "c": 12.06, "alpha": 72.04, "beta": 80.74, "gamma": 80.54}, "sites": [["C", "2i", -0.0053, 0.481, 0.0629], ["C", "2i", 0.0346, 0.7575, 0.2448], ["C", "2i", 0.0564, 0.1948, 0.5389], ["C", "2i", 0.1323, 0.6727, 0.4508], ["C", "2i", 0.1517, 0.1101, 0.7402], ["C", "2i", 0.1586, 0.3557, 0.1326], ["C", "2i", 0.1734, 0.6535, 0.3401], ["C", "2i", 0.1988, 0.0848, 0.6311], ["C", "2i", 0.2878, 0.9984, 0.8468], ["C", "2i", 0.3716, 0.2338, 0.0928], ["H", "2i", 0.0778, 0.7375, 0.1598], ["H", "2i", 0.0558, 0.9613, 0.913], ["H", "2i", 0.1598, 0.4397, 0.8948], ["H", "2i", 0.1333, 0.3399, 0.2263], ["H", "2i", 0.2442, 0.5906, 0.5247], ["H", "2i", 0.3423, 0.9831, 0.6176], ["H", "2i", 0.4599, 0.0464, 0.8876], ["O", "2i", 0.4266, 0.2237, 0.9931], ["O", "2i", 0.4966, 0.8735, 0.816], ["F", "2i", 0.1013, 0.1719, 0.4323], ["F", "2i", 0.3594, 0.526, 0.325]], "relaxed_in": "r²SCAN+rVV10", "starting_structure": "a measured one from the Crystallography Open Database"}, "ground_state": {"method": "r²SCAN+rVV10", "program": "our DFT code", "energy_above_hull_meV_per_atom": 296, "magnetic_order": "none"}, "notes_on_the_results": {"notes": ["The remaining notes are on the crystal's structure and ground state.", "Its volume ends 6% smaller than in the measured structure from which it began. The calculation leaves out thermal and zero-point expansion."]}, "run_times": {"this_property": ["Our DFT code, r²SCAN+rVV10 single point with Bader charges (42 atoms, 120 k-points): 49 s on 16 vCPUs (Intel Xeon)."]}}